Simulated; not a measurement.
{"material": "amorphous Si₂Ta₂O₉ on monolayer MoTe₂", "family": "amorphous insulators on monolayer channels", "design": {"channel": "MoTe2", "host": "Si", "guest": "Ta", "share": 0.5, "nitrogen": 0}, "what": "one periodic stack of amorphous Si₂Ta₂O₉ and monolayer MoTe₂, with two interfaces", "formula": "Mo12Ta22H8O103Si22Te24", "method": "A stack is periodic, with one perfect trigonal prismatic sheet of 12 formula units between the two faces of a film of the insulator. The film was melted and quenched alone by the learned potential PET-MAD, with every mass set to 25 u, and four hydrogens on each face, which extra anions balance (two H₂O in an oxide). Restraints kept it within 21 Å, the anions apart, and each hydrogen on an anion near its face. That potential, with D3's dispersion, laid the sheet on the film and set the stack's height. Then r²SCAN+rVV10 relaxed its atoms for up to about eight steps at Γ, and r²SCAN at one other k-point lined up the sheet and the film's middle by the potentials at their atoms. The insulator's edges are medians over 6 cells of the glass alone, which PET-MAD quenched and r²SCAN relaxed. They are from PBE0 with 1/ε∞ of exact exchange, in one snapshot of PET-MAD's zero-point and 300 K vibrations. The sheet is cut from the 2H crystal, as r²SCAN+rVV10 relaxes that. Its edges are the free sheet's in HSE06, each moved as spin–orbit coupling moves r²SCAN's. The code is our DFT code, but for the crystal, the spin–orbit shifts and the glass's ε∞, which are VASP's.", "check_against_measurements": {"summary": "This method failed its check, against 20 barriers for holes by photoemission on MoS₂ and WS₂ of one or more layers. A change of insulator was 1.31 eV off (root mean square), where 0.5 was allowed and predicting no change gives 1.28. The values were 1.0 eV off, and the worst, one each of TiO₂ and ZnO, 2.5 eV. Three changes of channel on silica were 0.95 eV off, against 0.57. Six conduction edges by internal photoemission were from 0.4 eV too low to 1.4 eV too high. These figures are from before hydrogen was tethered to the anions in the melt. The channel's gap, which the barrier for electrons subtracts, is unchecked, as are the density, the permittivity and the bonds.", "properties": {}}, "caveats": ["The barriers rest on the dipoles of the film's faces, which the potential and the assumed amount of hydrogen set, and the standard errors leave that out. The potential feels no long-range field, and nothing keeps a film unpolarised. So a stack's barriers are for the film's middle, between faces whose own can differ by 2 eV. An insulator that is grown on a sheet may meet it quite differently, and its screening of the sheet's gap isn't included.", "A stack has a gap if r²SCAN gives it over 0.3 eV at its one k-point. The others are averaged in, and the mean is unsound if they are the majority.", "By our own rule, a cell is partly crystallised if its cations' strongest Bragg peak is over half a perfect crystal's. Glassy ones have 0.15 to 0.4 of it, and some lie between.", "The hybrid's gaps of these glasses can miss those of real films by about 2 eV either way. Silica's is 9.9 eV against a measured 8.9 (Afanas'ev and Stesmans, 2000).", "The quick quench leaves defects in some films, such as molecules of water, or silicon with under four anions."], "against_photoemission": "This very pair wasn't compared. In the check's SiO₂ on multilayer MoTe₂, the insulator's conduction edge over the channel's valence edge is 0.28 eV below one group's measured value. This design may miss by another amount.", "this_stack": {"electron_barrier_ev": 0.44, "hole_barrier_ev": 4.946, "r2scan_gap_at_one_k_point_ev": 0.916}, "mean_of_all_stacks": {"electron_barrier_ev": 0.762, "hole_barrier_ev": 4.623, "percent_with_a_gap": 93.75}, "partly_crystallised": false, "strongest_bragg_peak_of_the_cations": 0.189, "closest_pair_across_without_hydrogen": {"atoms": "Te–O", "angstrom": 3.05}, "hydrogens_on_no_anion": 0, "quench_ps": 13.8, "structure_from_learned_potential": {"lattice_angstrom": [[12.271, 0.0, 0.0], [-6.135, 10.627, 0.0], [0.0, 0.0, 26.712]], "sites_fractional": [["Mo", 0.1491, 0.6377, 0.0594], ["Te", 0.8165, 0.3025, 0.9906], ["Te", 0.8156, 0.3038, 0.1252], ["Mo", 0.3169, 0.9715, 0.0588], ["Te", 0.9853, 0.6382, 0.9909], ["Te", 0.9815, 0.6372, 0.1255], ["Mo", 0.1492, 0.1361, 0.0586], ["Te", 0.8164, 0.8043, 0.9911], ["Te", 0.8167, 0.8024, 0.1252], ["Mo", 0.316, 0.4701, 0.058], ["Te", 0.9789, 0.133, 0.9929], ["Te", 0.9827, 0.1363, 0.126], ["Mo", 0.4824, 0.8036, 0.0587], ["Te", 0.1483, 0.4711, 0.9918], ["Te", 0.1502, 0.4702, 0.1257], ["Mo", 0.4849, 0.304, 0.0582], ["Te", 0.151, 0.9711, 0.9907], ["Te", 0.1497, 0.9706, 0.1259], ["Mo", 0.6497, 0.6365, 0.0578], ["Te", 0.3173, 0.3028, 0.9917], ["Te", 0.3172, 0.3038, 0.1251], ["Mo", 0.8141, 0.9687, 0.0593], ["Te", 0.4825, 0.6373, 0.9909], ["Te", 0.482, 0.6352, 0.1249], ["Mo", 0.6494, 0.137, 0.0583], ["Te", 0.3145, 0.8024, 0.9922], ["Te", 0.3168, 0.805, 0.1263], ["Mo", 0.8175, 0.4707, 0.0574], ["Te", 0.4831, 0.1363, 0.9908], ["Te", 0.4842, 0.1383, 0.1261], ["Mo", 0.9841, 0.8045, 0.058], ["Te", 0.6506, 0.4704, 0.9901], ["Te", 0.6521, 0.4712, 0.1247], ["Mo", 0.982, 0.3028, 0.0586], ["Te", 0.6485, 0.9695, 0.9912], ["Te", 0.6482, 0.9703, 0.1264], ["O", 0.0848, 0.1048, 0.4505], ["Ta", 0.264, 0.6926, 0.6234], ["O", 0.0677, 0.1668, 0.7343], ["O", 0.8748, 0.4517, 0.2319], ["O", 0.5166, 0.7364, 0.377], ["O", 0.7095, 0.1761, 0.3561], ["O", 0.8953, 0.6088, 0.8661], ["Si", 0.009, 0.7275, 0.8358], ["Ta", 0.1398, 0.0853, 0.6992], ["O", 0.9487, 0.8144, 0.8178], ["O", 0.109, 0.7058, 0.4993], ["O", 0.283, 0.5177, 0.4867], ["O", 0.3683, 0.213, 0.257], ["O", 0.0988, 0.5378, 0.6252], ["O", 0.7269, 0.275, 0.758], ["O", 0.9458, 0.3197, 0.3323], ["O", 0.311, 0.4174, 0.6047], ["O", 0.9964, 0.9959, 0.6587], ["Ta", 0.1963, 0.7251, 0.3811], ["Si", 0.6092, 0.6255, 0.8109], ["Ta", 0.4972, 0.8699, 0.4373], ["O", 0.0276, 0.4286, 0.4993], ["Ta", 0.8704, 0.9389, 0.6079], ["Si", 0.9343, 0.0918, 0.7666], ["O", 0.61, 0.6086, 0.7494], ["O", 0.6413, 0.7074, 0.2224], ["O", 0.8773, 0.4968, 0.586], ["Si", 0.9423, 0.8511, 0.7594], ["Si", 0.5006, 0.3433, 0.2594], ["O", 0.5659, 0.0812, 0.574], ["Si", 0.5815, 0.1232, 0.5164], ["O", 0.8528, 0.3625, 0.4147], ["Si", 0.7643, 0.4369, 0.2686], ["O", 0.0869, 0.9245, 0.5034], ["Ta", 0.2162, 0.1435, 0.2961], ["O", 0.3088, 0.715, 0.3353], ["Ta", 0.9367, 0.0134, 0.411], ["O", 0.3904, 0.3481, 0.7912], ["Si", 0.3839, 0.5073, 0.652], ["O", 0.5231, 1.0, 0.4806], ["Ta", 0.1755, 0.5965, 0.4892], ["O", 0.7064, 0.8672, 0.5732], ["Ta", 0.7018, 0.6205, 0.6903], ["O", 0.0818, 0.7266, 0.5991], ["O", 0.5405, 0.0717, 0.2742], ["O", 0.1082, 0.2677, 0.8996], ["O", 0.7213, 0.5893, 0.5997], ["O", 0.2166, 0.8878, 0.3999], ["O", 0.8702, 0.6392, 0.5179], ["O", 0.1832, 0.3603, 0.8101], ["O", 0.9729, 0.144, 0.8232], ["O", 0.7449, 0.7774, 0.6481], ["Si", 0.6674, 0.7648, 0.3738], ["O", 0.283, 0.7867, 0.7976], ["O", 0.3858, 0.9066, 0.8832], ["O", 0.0885, 0.1656, 0.2655], ["Ta", 0.3434, 0.173, 0.8], ["Ta", 0.8472, 0.4425, 0.7229], ["O", 0.8524, 0.7321, 0.7248], ["O", 0.6575, 0.5395, 0.8394], ["O", 0.1123, 0.5782, 0.4163], ["O", 0.7332, 0.2106, 0.5057], ["Ta", 0.3346, 0.4651, 0.7763], ["O", 0.9971, 0.9038, 0.3865], ["O", 0.538, 0.5733, 0.6488], ["O", 0.2583, 0.6616, 0.5523], ["Ta", 0.342, 0.4442, 0.5332], ["O", 0.5263, 0.4262, 0.3105], ["Si", 0.9947, 0.5807, 0.6231], ["O", 0.16, 0.9727, 0.3142], ["O", 0.7258, 0.3626, 0.852], ["O", 0.256, 0.2275, 0.351], ["O", 0.466, 0.2881, 0.5885], ["O", 0.064, 0.7333, 0.3448], ["Ta", 0.1675, 0.6518, 0.7531], ["O", 0.8111, 0.516, 0.7781], ["O", 0.9397, 0.5831, 0.6766], ["O", 0.7588, 0.5702, 0.2661], ["O", 0.2149, 0.7256, 0.6904], ["O", 0.6733, 0.4144, 0.5316], ["O", 0.5842, 0.0562, 0.6693], ["Si", 0.2761, 0.874, 0.8417], ["O", 0.6009, 0.8218, 0.4708], ["Si", 0.34, 0.1586, 0.6053], ["O", 0.4621, 0.5823, 0.8203], ["O", 0.3391, 0.4379, 0.7053], ["O", 0.8307, 0.3097, 0.6713], ["Ta", 0.5678, 0.5824, 0.2748], ["Si", 0.8224, 0.3175, 0.356], ["O", 0.8254, 0.1162, 0.745], ["Si", 0.5234, 0.3241, 0.532], ["Ta", 0.9552, 0.1931, 0.2939], ["O", 0.5203, 0.9518, 0.3775], ["O", 0.2911, 0.0042, 0.8214], ["O", 0.5039, 0.4519, 0.2218], ["Ta", 0.6223, 0.0271, 0.3134], ["O", 0.8455, 0.9077, 0.4688], ["Ta", 0.7599, 0.1406, 0.6839], ["O", 0.6459, 0.1174, 0.8374], ["Si", 0.7817, 0.5345, 0.5596], ["O", 0.9037, 0.1635, 0.4453], ["O", 0.3868, 0.0708, 0.6321], ["O", 0.6254, 0.332, 0.2486], ["Si", 0.6562, 0.2437, 0.8122], ["O", 0.9951, 0.3103, 0.2373], ["O", 0.4298, 0.6024, 0.2938], ["O", 0.2659, 0.5751, 0.762], ["Ta", 0.6372, 0.6917, 0.584], ["O", 0.7894, 0.078, 0.2796], ["Si", 0.1046, 0.8804, 0.3625], ["O", 0.2994, 0.1366, 0.7342], ["O", 0.1363, 0.798, 0.8697], ["O", 0.7912, 0.4126, 0.3258], ["O", 0.3231, 0.7527, 0.4424], ["O", 0.8209, 0.0693, 0.6408], ["O", 0.0485, 0.6912, 0.7842], ["Si", 0.4446, 0.7266, 0.3223], ["Si", 0.4814, 0.0166, 0.6237], ["O", 0.1986, 0.1596, 0.8372], ["O", 0.762, 0.9146, 0.377], ["O", 0.3573, 0.6255, 0.6491], ["O", 0.2568, 0.0992, 0.5554], ["O", 0.4565, 0.3966, 0.5067], ["O", 0.6898, 0.7685, 0.8307], ["O", 0.6864, 0.6972, 0.422], ["O", 0.5078, 0.199, 0.5041], ["O", 0.5141, 0.2179, 0.8082], ["O", 0.2467, 0.1725, 0.6442], ["Ta", 0.024, 0.776, 0.5386], ["O", 0.6919, 0.6873, 0.5176], ["Si", 0.7109, 0.7807, 0.4725], ["Ta", 0.1189, 0.0982, 0.519], ["O", 0.6801, 0.6992, 0.3241], ["Si", 0.1182, 0.2304, 0.8422], ["O", 0.0093, 0.4838, 0.7458], ["O", 0.203, 0.2779, 0.5239], ["O", 0.8828, 0.9435, 0.7626], ["O", 0.083, 0.9321, 0.7361], ["O", 0.9805, 0.064, 0.5582], ["O", 0.706, 0.4739, 0.6919], ["Ta", 0.8848, 0.2896, 0.4693], ["O", 0.9291, 0.8347, 0.5804], ["O", 0.3943, 0.8664, 0.6178], ["O", 0.5408, 0.848, 0.2913], ["O", 0.9786, 0.1182, 0.3533], ["O", 0.4732, 0.6125, 0.5585], ["Si", 0.7697, 0.5059, 0.8357], ["H", 0.671, 0.7934, 0.2321], ["H", 0.8241, 0.6398, 0.2846], ["H", 0.9193, 0.4046, 0.2363], ["H", 0.0586, 0.3271, 0.2125], ["H", 0.1883, 0.3113, 0.9164], ["H", 0.4699, 0.9634, 0.871], ["H", 0.7115, 0.0993, 0.8291], ["H", 0.7783, 0.8006, 0.8366]]}, "structure_after_r2scan": {"lattice_angstrom": [[12.271, 0.0, 0.0], [-6.135, 10.627, 0.0], [0.0, 0.0, 26.712]], "sites_fractional": [["Mo", 0.1426, 0.6056, 0.059], ["Te", 0.8092, 0.2694, 0.9904], ["Te", 0.8082, 0.2703, 0.1253], ["Mo", 0.3099, 0.9388, 0.0582], ["Te", 0.9781, 0.6047, 0.9904], ["Te", 0.9761, 0.6061, 0.1251], ["Mo", 0.1409, 0.1023, 0.0584], ["Te", 0.8087, 0.7702, 0.9905], ["Te", 0.811, 0.7686, 0.1249], ["Mo", 0.3091, 0.4373, 0.0578], ["Te", 0.9704, 0.0988, 0.9923], ["Te", 0.9738, 0.1019, 0.1259], ["Mo", 0.4747, 0.7702, 0.0581], ["Te", 0.1409, 0.4389, 0.9918], ["Te", 0.1429, 0.437, 0.1248], ["Mo", 0.4791, 0.2713, 0.0584], ["Te", 0.1441, 0.9392, 0.99], ["Te", 0.1425, 0.9373, 0.1255], ["Mo", 0.6424, 0.6029, 0.0579], ["Te", 0.3111, 0.2698, 0.9924], ["Te", 0.3095, 0.2703, 0.1251], ["Mo", 0.806, 0.934, 0.0591], ["Te", 0.4754, 0.6037, 0.9903], ["Te", 0.4744, 0.6028, 0.1244], ["Mo", 0.6421, 0.1033, 0.0582], ["Te", 0.3077, 0.77, 0.9913], ["Te", 0.3098, 0.7722, 0.126], ["Mo", 0.811, 0.4378, 0.0575], ["Te", 0.4771, 0.1045, 0.9907], ["Te", 0.4767, 0.1045, 0.1261], ["Mo", 0.9778, 0.7719, 0.0571], ["Te", 0.6442, 0.4376, 0.9903], ["Te", 0.6462, 0.4385, 0.1251], ["Mo", 0.9742, 0.2688, 0.0584], ["Te", 0.6414, 0.9362, 0.9909], ["Te", 0.6404, 0.936, 0.1261], ["O", 0.0876, 0.1143, 0.4506], ["Ta", 0.2697, 0.7004, 0.6241], ["O", 0.0763, 0.1771, 0.7337], ["O", 0.8688, 0.4573, 0.2328], ["O", 0.5157, 0.7473, 0.3787], ["O", 0.7099, 0.1866, 0.3582], ["O", 0.8977, 0.6143, 0.8635], ["Si", 0.0125, 0.7331, 0.8342], ["Ta", 0.1429, 0.0915, 0.6979], ["O", 0.955, 0.8222, 0.8159], ["O", 0.1114, 0.7145, 0.5013], ["O", 0.2869, 0.5287, 0.4861], ["O", 0.366, 0.2228, 0.2631], ["O", 0.1019, 0.5498, 0.6244], ["O", 0.7313, 0.2788, 0.7547], ["O", 0.9476, 0.3268, 0.335], ["O", 0.3146, 0.4235, 0.6045], ["O", 0.9937, 0.0058, 0.6593], ["Ta", 0.1947, 0.7351, 0.382], ["Si", 0.6119, 0.6274, 0.8094], ["Ta", 0.497, 0.8769, 0.4376], ["O", 0.0316, 0.4392, 0.5002], ["Ta", 0.8713, 0.9497, 0.6081], ["Si", 0.9415, 0.1014, 0.7654], ["O", 0.612, 0.6087, 0.748], ["O", 0.6391, 0.7169, 0.2224], ["O", 0.8832, 0.5128, 0.585], ["Si", 0.9465, 0.8588, 0.7579], ["Si", 0.4989, 0.3524, 0.2646], ["O", 0.5697, 0.0893, 0.5744], ["Si", 0.5857, 0.1317, 0.5167], ["O", 0.8557, 0.3724, 0.4165], ["Si", 0.762, 0.4446, 0.2706], ["O", 0.0878, 0.9345, 0.5049], ["Ta", 0.2135, 0.1603, 0.3003], ["O", 0.3084, 0.7241, 0.3369], ["Ta", 0.9347, 0.0242, 0.4116], ["O", 0.3931, 0.349, 0.7897], ["Si", 0.3863, 0.5117, 0.6524], ["O", 0.5263, 0.0086, 0.4812], ["Ta", 0.178, 0.6056, 0.4894], ["O", 0.7057, 0.8762, 0.5737], ["Ta", 0.7055, 0.6272, 0.689], ["O", 0.0865, 0.7424, 0.6004], ["O", 0.537, 0.0833, 0.2771], ["O", 0.1159, 0.2536, 0.9014], ["O", 0.7252, 0.6013, 0.5997], ["O", 0.2122, 0.8945, 0.4045], ["O", 0.8721, 0.6522, 0.5168], ["O", 0.1901, 0.363, 0.8134], ["O", 0.9785, 0.1497, 0.8224], ["O", 0.7455, 0.7866, 0.6481], ["Si", 0.6667, 0.7748, 0.3746], ["O", 0.285, 0.7835, 0.7979], ["O", 0.3869, 0.9096, 0.8829], ["O", 0.0868, 0.1775, 0.2659], ["Ta", 0.3476, 0.1729, 0.7969], ["Ta", 0.849, 0.4491, 0.7205], ["O", 0.855, 0.7391, 0.7238], ["O", 0.6587, 0.5413, 0.8384], ["O", 0.1109, 0.5884, 0.4174], ["O", 0.7372, 0.2195, 0.5065], ["Ta", 0.3363, 0.4652, 0.7766], ["O", 0.9917, 0.9088, 0.3903], ["O", 0.5405, 0.5803, 0.6484], ["O", 0.2609, 0.6683, 0.5528], ["Ta", 0.3441, 0.454, 0.533], ["O", 0.5282, 0.4413, 0.3141], ["Si", 0.9999, 0.5955, 0.6228], ["O", 0.1633, 0.9922, 0.3213], ["O", 0.7313, 0.3664, 0.8489], ["O", 0.253, 0.2549, 0.3524], ["O", 0.472, 0.2967, 0.5897], ["O", 0.0664, 0.7482, 0.3455], ["Ta", 0.1705, 0.6546, 0.7524], ["O", 0.8106, 0.52, 0.7758], ["O", 0.944, 0.5955, 0.6763], ["O", 0.7549, 0.5771, 0.266], ["O", 0.2207, 0.734, 0.6905], ["O", 0.6761, 0.4267, 0.5317], ["O", 0.5846, 0.0666, 0.6703], ["Si", 0.28, 0.8756, 0.8407], ["O", 0.5982, 0.8275, 0.4725], ["Si", 0.3429, 0.1662, 0.6035], ["O", 0.4649, 0.5851, 0.8188], ["O", 0.3417, 0.4391, 0.7049], ["O", 0.8345, 0.3191, 0.6683], ["Ta", 0.5685, 0.5937, 0.2744], ["Si", 0.8243, 0.3277, 0.3574], ["O", 0.8354, 0.1287, 0.7432], ["Si", 0.5268, 0.3329, 0.5327], ["Ta", 0.9536, 0.2032, 0.2932], ["O", 0.5215, 0.9635, 0.3792], ["O", 0.298, 0.0038, 0.8159], ["O", 0.5023, 0.4574, 0.225], ["Ta", 0.6212, 0.0385, 0.3144], ["O", 0.844, 0.9188, 0.4706], ["Ta", 0.7618, 0.1517, 0.6842], ["O", 0.6516, 0.1217, 0.8347], ["Si", 0.7853, 0.5478, 0.5589], ["O", 0.9071, 0.1729, 0.4448], ["O", 0.3844, 0.0733, 0.6296], ["O", 0.6211, 0.3363, 0.2556], ["Si", 0.6616, 0.2474, 0.8097], ["O", 0.987, 0.3177, 0.238], ["O", 0.4296, 0.6131, 0.2947], ["O", 0.2618, 0.5704, 0.7602], ["Ta", 0.6378, 0.7013, 0.5842], ["O", 0.7865, 0.0877, 0.2811], ["Si", 0.1036, 0.8919, 0.3664], ["O", 0.3043, 0.142, 0.7307], ["O", 0.1397, 0.8036, 0.8675], ["O", 0.7962, 0.4253, 0.3277], ["O", 0.322, 0.7628, 0.4436], ["O", 0.8192, 0.0781, 0.6401], ["O", 0.0508, 0.6943, 0.7826], ["Si", 0.4438, 0.7358, 0.3233], ["Si", 0.4844, 0.0243, 0.6238], ["O", 0.2004, 0.1554, 0.8323], ["O", 0.7591, 0.9254, 0.379], ["O", 0.3591, 0.6298, 0.6503], ["O", 0.2664, 0.1153, 0.5515], ["O", 0.4568, 0.4031, 0.5077], ["O", 0.6951, 0.7721, 0.8265], ["O", 0.6867, 0.7078, 0.4227], ["O", 0.513, 0.2089, 0.5047], ["O", 0.5197, 0.2201, 0.8036], ["O", 0.245, 0.1759, 0.6412], ["Ta", 0.0259, 0.7862, 0.5393], ["O", 0.6919, 0.6956, 0.5181], ["Si", 0.7107, 0.7905, 0.4733], ["Ta", 0.1221, 0.1106, 0.5185], ["O", 0.679, 0.7121, 0.3245], ["Si", 0.1235, 0.2287, 0.8429], ["O", 0.0096, 0.4881, 0.7435], ["O", 0.2007, 0.2895, 0.525], ["O", 0.8891, 0.9528, 0.7607], ["O", 0.0861, 0.9365, 0.7329], ["O", 0.9825, 0.0728, 0.5581], ["O", 0.71, 0.4802, 0.6885], ["Ta", 0.8887, 0.2987, 0.4702], ["O", 0.9291, 0.8438, 0.5811], ["O", 0.4013, 0.8734, 0.618], ["O", 0.5393, 0.8598, 0.2934], ["O", 0.9781, 0.1219, 0.3529], ["O", 0.473, 0.6218, 0.5589], ["Si", 0.7723, 0.5099, 0.834], ["H", 0.6569, 0.8027, 0.2256], ["H", 0.8329, 0.656, 0.2676], ["H", 0.912, 0.4086, 0.2357], ["H", 0.0482, 0.3418, 0.2112], ["H", 0.1913, 0.2732, 0.9201], ["H", 0.4724, 0.9679, 0.8728], ["H", 0.7282, 0.1238, 0.8443], ["H", 0.7786, 0.8008, 0.8393]]}, "definitions": "The barrier for holes is the channel's valence edge less the insulator's, and that for electrons is the insulator's conduction edge less the channel's. By our own rule, the glass's valence edge passes over one filled level for every 20 anions, which in oxides usually puts it 0.2 to 0.7 eV under the highest, and with nitrogen can put it further. Its conduction edge passes over up to as many empty levels that are spread over fewer than ten atoms.", "run_times": ["r²SCAN and HSE06 on the channel in our DFT code, 2 runs (3 to 12 atoms): 17 to 235 s each on 16 vCPUs (AMD EPYC, Intel Xeon).", "melt, quench and vibrations of the glass with PET-MAD, 6 runs (104 atoms): 1,718 to 2,191 s each on 4 vCPUs (AMD EPYC).", "r²SCAN relaxation of the glass in our DFT code, 6 runs (104 atoms): 182 to 539 s each on 16 vCPUs (AMD EPYC, Intel Xeon).", "levels of the glass in our DFT code, once with HSE06 and twice with dielectric-dependent PBE0, 6 runs (104 atoms): 229 to 577 s each on 16 vCPUs (AMD EPYC, Intel Xeon).", "melt and quench of the film with PET-MAD, 16 runs (155 atoms): 921 to 2,681 s each on 4 vCPUs (AMD EPYC, Intel Xeon).", "relaxation of the sheet on the film with PET-MAD and D3, 16 runs (191 atoms): 321 to 770 s each on 4 vCPUs (AMD EPYC, Intel Xeon).", "r²SCAN+rVV10 relaxation of the stack in our DFT code, 16 runs (191 atoms): 99 to 500 s each on 16 vCPUs (AMD EPYC, Intel Xeon)."]}